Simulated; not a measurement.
{"formula": "Ba2(NO3)(OH)3", "space_group": "P-62m", "property": "Seebeck coefficient against doping and temperature", "of": {"carriers": "electrons"}, "method": {"name": "Boltzmann equation at a constant relaxation time, on HSE06's bands with spin–orbit coupling, as our own script fitted them to its levels and r²SCAN's", "program": "The DFT code and BoltzTraP2 26.3.1", "known_error": "In our only tests with gaps over 1 eV in r²SCAN, on three oxides and TiCoSb, whose gaps reach 2.2 eV, it fell short of all 14 measured coefficients, typically by a third."}, "notes": ["BoltzTraP2 interpolated the bands from 52 k-points that symmetry leaves distinct, and misses further points near the edges by about 1 meV.", "Each mass is that of one parabolic band with as many electrons and the same conductivity or Seebeck coefficient.", "The values without an axis are for grains of all orientations side by side.", "While one sign of carrier conducts, the coefficient depends on how the relaxation time changes with energy, and not on its length. The second set of values has scattering in proportion to the density of states, which in doped crystals missed measurements by more, nearly always falling short, and sometimes had the wrong sign.", "Doping only moves the Fermi level in the static crystal's bands, which is crude at 10²¹ per cm³. Phonon drag and polarons are left out, and whether the crystal can be so doped or so heated isn't calculated.", "The remaining notes are on the crystal's structure and ground state.", "The gap in r²SCAN is typically 20 to 30% too narrow, by our tests."], "caution": "Some of these results are doubtful; see the notes after them.", "values": {"net_doping_per_cm3": [1e+18, 1e+19, 1e+20, 1e+21], "seebeck_coefficient_microvolt_per_K": {"300 K": [-679, -481, -287, -120], "600 K": [-761, -563, -366, -173], "900 K": [-791, -592, -394, -195]}, "seebeck_coefficient_with_scattering_by_density_of_states_microvolt_per_K": {"300 K": [-606, -409, -217, -74], "600 K": [-724, -526, -331, -158], "900 K": [-776, -578, -381, -191]}, "seebeck_coefficient_by_axis_microvolt_per_K": {"a": {"300 K": [-638, -440, -243, -53], "600 K": [-694, -496, -297, -93], "900 K": [-720, -522, -323, -116]}, "c": {"300 K": [-711, -513, -319, -149], "600 K": [-788, -590, -392, -195], "900 K": [-809, -610, -412, -210]}}, "conductivity_over_relaxation_time_1e18_per_ohm_m_s": {"300 K": [0.0053, 0.052, 0.51, 4.0], "600 K": [0.0037, 0.037, 0.36, 3.2], "900 K": [0.003, 0.03, 0.3, 2.8]}, "conductivity_over_relaxation_time_by_axis_1e18_per_ohm_m_s": {"a": {"300 K": [0.0035, 0.035, 0.33, 1.9], "600 K": [0.0016, 0.016, 0.15, 1.0], "900 K": [0.00093, 0.0092, 0.09, 0.68]}, "c": {"300 K": [0.0088, 0.088, 0.87, 8.3], "600 K": [0.0079, 0.079, 0.79, 7.7], "900 K": [0.0072, 0.072, 0.72, 6.9]}}, "fermi_level_above_the_conduction_band_bottom_eV": {"300 K": [-0.14, -0.08, -0.02, 0.06], "600 K": [-0.35, -0.23, -0.11, 0.03], "900 K": [-0.57, -0.39, -0.21, -0.01]}, "conductivity_mass_in_electron_masses": {"300 K": [5.4, 5.4, 5.5, 7.0], "600 K": [7.6, 7.6, 7.7, 8.7], "900 K": [9.3, 9.4, 9.4, 10]}, "seebeck_mass_in_electron_masses": {"300 K": [4.2, 4.2, 4.3, 4.5], "600 K": [4.0, 4.0, 4.0, 3.8], "900 K": [3.3, 3.3, 3.3, 3.1]}, "highest_power_factor_over_relaxation_time_1e10_W_per_m_K2_s": {"300 K": 6.1, "600 K": 9.7, "900 K": 11}, "doping_at_that_power_factor_per_cm3": {"300 K": 5e+20, "600 K": 9e+20, "900 K": 1e+21}, "seebeck_coefficient_at_that_power_factor_microvolt_per_K": {"300 K": -159, "600 K": -182, "900 K": -195}, "gap_of_these_bands_eV": 4.54}, "structure": {"cell": {"a": 6.94, "c": 3.809}, "sites": [["Ba", "2c", "1/3", "2/3", 0], ["N", "1a", 0, 0, 0], ["H", "3g", 0.3092, 0, 0.5], ["O", "3f", 0.8194, 0, 0], ["O", "3g", 0.4484, 0, 0.5]], "relaxed_in": "r²SCAN", "starting_structure": "a measured one from the Crystallography Open Database"}, "ground_state": {"method": "r²SCAN", "program": "dft", "energy_above_hull_meV_per_atom": 0, "magnetic_order": "none"}, "notes_on_the_results": {"notes": ["The electrons are so heavy that they may hop rather than move in bands, which the calculation assumes.", "The bands are r²SCAN's, corrected by a fit to HSE06's own levels at 48 k-points. Near the edges the fit misses a point that is left out of it by about 2 meV, on average.", "The bands have a gap of 4.54 eV, against a gap of 3.21 eV in r²SCAN with spin–orbit coupling.", "Within 0.3 eV of their bottom, the conduction bands have minima at A (one valley). Valleys with a barrier of under 15 meV between them count as one.", "The highest power factor is sought among the dopings of 10¹⁷ to 10²¹ per cm³ that give the coefficient the carriers' own sign, and leave the Fermi level within 0.5 eV of the gap. At 900 K it is still rising at one of those limits."]}, "run_times": {"this_property": ["r²SCAN+SOC single point with band energies, 3 runs (12 atoms, 96 k-points): from 9 s (bands at 9 k-points) to 13 s (bands at 44 k-points) on 16 vCPUs (AMD EPYC), summing to 34 s.", "Gaussian-process model of a hybrid's correction to the bands, 3 runs: 2 s each on 4 vCPUs (Intel Xeon), summing to 6 s.", "HSE06+SOC single point with band energies, 2 runs (12 atoms, 45 k-points, light settings): 80 s (bands at 22 k-points) and 2.1 min (bands at 17 k-points) on 16 vCPUs (AMD EPYC).", "BoltzTraP2, band interpolation and Boltzmann transport (12 atoms, 16 bands, 52 irreducible k-points): 7 s on 4 vCPUs (Intel Xeon).", "BoltzTraP2, band interpolation and search for valleys (12 atoms, 16 bands, 52 irreducible k-points): 2 s on 4 vCPUs (Intel Xeon).", "Together these used 65 vCPU-minutes."]}}